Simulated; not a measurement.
{"formula": "Ca2Ni4Ge3As", "space_group": "P4mm", "property": "relaxed structure and formation energy", "method": {"name": "r²SCAN", "program": "dft", "known_error": "On alloys and other crystals with few anions or none in our tests, it missed measured formation enthalpies by 0.05 eV per atom and volumes by 1.5% on average. Its competing phases and elements may have used any of our builds. Put on one zero, their energies agreed within 0.13 meV per atom in nine of ten, but about one magnetic run in fifty ended in another state."}, "notes": ["A learned potential took the relaxation's first steps, and DFT finished it. No distortion of lower symmetry was looked for, except any that an order of spins or orbitals brings, so the crystal may be unstable against one.", "The hull is built from a list of measured and predicted phases of these elements, in the same method. Most of those were relaxed by a learned potential and then loosely by DFT, which in a few left the potential's cell as it was.", "In our tests the cohesive energies of 22 transition metals missed by 0.4 eV per atom on average, and a compound carries its elements' errors in proportion.", "The states at the Fermi level are averaged over about 0.1 eV.", "A label such as Ca1 counts that element's sites, in the structure's order.", "Our list of phases has no other structure of this formula, so none was compared."], "values": {"formation_energy_eV_per_atom": -0.61, "energy_above_hull_meV_per_atom": 13, "cohesive_energy_eV_per_atom": 4.34, "band_gap_eV": 0.0, "states_at_fermi_level_per_eV_per_atom": 0.59, "unenhanced_sommerfeld_coefficient_mJ_per_K2_per_mol_of_atoms": 1.38, "density_g_per_cm3": 6.18, "volume_Å3_per_atom": 16.33, "magnetic_order": "none", "dimensions_of_bonding": 3, "is_polar": true, "nearest_neighbours_Å": {"Ni–Ge": 2.33, "Ni–As": 2.34, "Ca–As": 3.14, "Ca–Ge": 3.14}, "neighbours": {"Ca1": "4 As at 3.14 Å and 4 Ge at 3.16 Å [2 more Ge at 3.66 to 3.67 Å]", "Ca2": "8 Ge (4 at 3.14 and 4 at 3.16 Å) and 8 Ni (4 at 3.21 and 4 at 3.22 Å) [1 more Ge at 3.65 Å]", "Ni1": "2 As at 2.34 Å, 2 Ge at 2.35 Å, 4 Ni at 2.87 Å and 4 Ca (2 at 3.19 and 2 at 3.21 Å)", "Ni2": "4 Ge (2 at 2.33 and 2 at 2.34 Å), 4 Ni at 2.87 Å and 4 Ca (2 at 3.21 and 2 at 3.22 Å)", "Ge1 and Ge2": "4 Ni at 2.34 to 2.35 Å, 1 Ge at 2.62 Å and 4 Ca at 3.14 to 3.16 Å [1 more Ca at 3.66 to 3.67 Å]", "Ge3": "4 Ni at 2.33 Å, 1 As at 2.63 Å and 4 Ca at 3.16 Å [1 more Ca at 3.65 Å]", "As": "4 Ni at 2.34 Å, 1 Ge at 2.63 Å and 4 Ca at 3.14 Å"}, "lowest_mixture_of_other_formulas": [{"formula": "CaNi2Ge2", "space_group": "I4/mmm", "share_of_atoms": 0.333, "formation_energy_eV_per_atom": -0.557, "structure_is_from": "the Materials Project"}, {"formula": "Ni5Ge3", "space_group": "C2/c", "share_of_atoms": 0.267, "formation_energy_eV_per_atom": -0.27, "structure_is_from": "the Materials Project"}, {"formula": "Ca4As3", "space_group": "Pbam", "share_of_atoms": 0.233, "formation_energy_eV_per_atom": -1.372, "structure_is_from": "the Materials Project"}, {"formula": "Ni3Ge2", "space_group": "Pnma", "share_of_atoms": 0.167, "formation_energy_eV_per_atom": -0.271, "structure_is_by_analogy": true}], "energy_above_that_mixture_meV_per_atom": 13}, "structure": {"cell": {"a": 4.052, "c": 9.949}, "sites": [["Ca", "1a", 0, 0, 0], ["Ca", "1b", 0.5, 0.5, 0.4983], ["Ni", "2c", 0.5, 0, 0.2482], ["Ni", "2c", 0.5, 0, 0.7494], ["Ge", "1a", 0, 0, 0.3683], ["Ge", "1a", 0, 0, 0.6312], ["Ge", "1b", 0.5, 0.5, 0.8649], ["As", "1b", 0.5, 0.5, 0.1295]], "relaxed_in": "r²SCAN", "before_relaxation": {"source": "a calculated one, made by putting other elements into a structure from the Materials Project or the Crystallography Open Database and relaxing it with the learned potential PET-OMat", "space_group": "P4mm", "cell": {"a": 4.085, "c": 10.023}, "sites": [["Ca", "1a", 0, 0, 0], ["Ca", "1b", 0.5, 0.5, 0.4996], ["Ni", "2c", 0.5, 0, 0.2486], ["Ni", "2c", 0.5, 0, 0.7505], ["Ge", "1a", 0, 0, 0.3698], ["Ge", "1a", 0, 0, 0.6304], ["Ge", "1b", 0.5, 0.5, 0.8667], ["As", "1b", 0.5, 0.5, 0.13]]}}, "notes_on_the_results": {"notes": ["Through its 4 As, Ca1 shares edges with 4 Ca, and corners with 4 Ca (Ca–As–Ca 132°). That count leaves out Ni and Ge.", "The formation energy is relative to fcc Ca, ferromagnetic fcc Ni, diamond Ge and black As (not its usual form).", "No lower state came from starting with parallel or opposed spins."]}, "run_times": {"relaxation_and_ground_state": ["The learned potential PET-OMat, first guess at the structure, which DFT may not use (10 atoms): 8 s on 4 vCPUs (Intel Xeon).", "r²SCAN single point, 11 runs (10 atoms): from 8 s (196 k-points, light settings) to 38 s (196 k-points, spin-polarised, light settings) on 4 vCPUs (AMD EPYC), summing to 4.5 min.", "r²SCAN relaxation, 2 runs (10 atoms): 11 s (256 k-points, 5 steps) and 16 s (576 k-points, 4 steps) on 16 vCPUs (AMD EPYC).", "r²SCAN single point with band energies (10 atoms, 256 k-points, bands at 148 k-points): 17 s on 16 vCPUs (AMD EPYC).", "Together these used 30 vCPU-minutes."]}}